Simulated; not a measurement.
{"formula": "Mg2TaWO6", "space_group": "R3", "property": "magnetic ground state among collinear orders", "method": {"name": "r²SCAN+U (U = 3 eV on W)", "program": "dft", "known_error": "On oxides and halides with a U in our tests, it told rightly whether a magnet has a net moment or is an antiferromagnet in 158 of 184, missed measured ordered moments by 0.3 μB on average, and gave an order to 10 of 11 that really have none. Its competing phases and elements may have used any of our builds. Put on one zero, their energies agreed within 0.13 meV per atom in nine of ten, but about one magnetic run in fifty ended in another state."}, "notes": ["The moments are spins alone, and a site's is that within a sphere whose radius is about 0.4 of its atom's shortest bond. That holds only a third to three quarters of a 4d or 5d ion's spin.", "The values with spin–orbit coupling rest on a further run, with no atom moved and the spins started along c. All the others leave it out.", "The gap in r²SCAN+U may be too narrow, but a U on Mo or W can also open a gap in a crystal that is really a metal.", "The magnetic orders were compared without spin–orbit coupling, which is strong on W, and can change which is lowest."], "caution": "Some of these results are doubtful; see the notes after them.", "values": {"magnetic_order": "antiferromagnetic", "kind_of_order_is_decided_in_this_method": true, "net_moment_μB_per_formula_unit": 0.0, "site_moments_μB": {"W": [1.47, -1.47]}, "with_spin_orbit": {"sizes_of_spin_moments_μB": {"W": 1.45}}, "without_it_on_the_same_k_points": {"sizes_of_spin_moments_μB": {"W": 1.47}}, "list_of_orders": [{"order": "the ground state's order (spins opposed in none of the W–W pairs at 5.23 Å and all at 5.59 Å)", "energy_meV_per_magnetic_atom": -5.7}, {"order": "spins opposed in 2/3 of the W–W pairs at 5.23 Å and 1/3 at 5.59 Å", "energy_meV_per_magnetic_atom": -3.4}, {"order": "spins opposed in 2/3 of the W–W pairs at 5.23 Å and 2/3 at 5.59 Å", "energy_meV_per_magnetic_atom": -2.7}, {"order": "parallel spins", "energy_meV_per_magnetic_atom": 0}]}, "structure": {"cell": {"a": 5.23, "c": 14.097}, "sites": [["Mg", "3a", 0, 0, 0], ["Mg", "3a", 0, 0, 0.4964], ["Ta", "3a", 0, 0, 0.2049], ["W", "3a", 0, 0, 0.7041], ["O", "9b", 0.0282, 0.6885, 0.2732], ["O", "9b", 0.0404, 0.3709, 0.7778]], "relaxed_in": "r²SCAN+U (U = 3 eV on W)", "starting_structure": "a calculated one from the Alexandria database"}, "ground_state": {"method": "r²SCAN+U", "program": "dft", "energy_above_hull_meV_per_atom": 113}, "notes_on_the_results": {"notes": ["By their coarse meshes of k-points, the list's energies can be several meV off.", "Learned potentials relaxed some other structures of this formula and put them higher, and DFT didn't calculate them, so one may still be lower.", "The lowest calculated mixture of competing phases rests on the fitted energy of W, with which that metal's compounds are usually off by 0.1 eV for each of its atoms, and seldom by over 0.3. Alloys and other metal-rich compounds of W are left out in r²SCAN+U, and one of them might lower the mixture.", "Spins are parallel out to 5.23 Å, and opposed in all of the W–W pairs at 5.59 Å and in all at 7.65 Å. The spins form alternating (001) layers, 4.7 Å apart.", "This is the lowest state found from five collinear starts. The list's distances and energies, per W, are from rougher runs with fewer k-points, on the structure relaxed from parallel spins. With the full k-points, and relaxed only where that promised a gain, this state lies 5.8 meV per W below parallel spins. Relaxing this order promised next to no gain, so its structure is the one to which the parallel start relaxed. The list leaves out the state without moments, which lies at +2563."]}}